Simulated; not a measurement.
{"formula": "Y2ZnGe2", "space_group": "C2/m", "property": "band gap", "method": {"name": "HSE06, without phonons or spin–orbit coupling", "program": "dft", "known_error": "In our tests HSE06 closed several narrow gaps, of up to 0.3 eV, and an optical one of 0.75 eV. A zero can also be false where the real crystal has a lower symmetry."}, "caution": "The crystal's structure or ground state is in some doubt; see the notes after the results.", "structure": {"cell": {"a": 10.909, "b": 4.217, "c": 10.209, "beta": 116.69}, "sites": [["Y", "4i", 0.002, 0, 0.1739], ["Y", "4i", 0.1858, 0, 0.6042], ["Zn", "4i", 0.2919, 0, 0.1544], ["Ge", "4i", 0.3499, 0, 0.9276], ["Ge", "4i", 0.4692, 0, 0.6088]], "relaxed_in": "r²SCAN", "starting_structure": "a calculated one from the Alexandria database"}, "values": {"band_gap_eV": 0.0}, "ground_state": {"method": "r²SCAN", "program": "dft", "energy_above_hull_meV_per_atom": 68, "band_gap_eV": 0.0, "magnetic_order": "antiferromagnetic"}, "notes_on_the_results": {"notes": ["The remaining notes are on the crystal's structure and ground state.", "Only some starts reach its moments, and DFT often gives such a metal moments that the real one lacks, so this one's may not be real."]}, "run_times": {"this_property": ["HSE06 single point with band energies (20 atoms, 48 k-points, bands at 12 k-points, spin-polarised): 93 s on 32 vCPUs (AMD EPYC)."]}}